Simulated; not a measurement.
{"formula": "Tl3MoBr2Cl6", "space_group": "P-1", "property": "refractive index and optical absorption", "method": {"name": "r²SCAN+U+rVV10 by independent particles, moved to HSE06's gap, without excitons, local fields, phonons or spin–orbit coupling", "program": "dft", "known_error": "We have no test on magnets, and in our tests on 54 other crystals with direct gaps over 1.2 eV, it missed the refractive index measured below the gap by 3% on average."}, "notes": ["In a magnet one shift for all transitions is crude, and those within an ion's own shell, which colour many such crystals, are missing. With Tl, spin–orbit coupling could lower the edge by anything from almost nothing to about 1.2 eV, and no value from this spectrum is corrected for that. If p, d or f levels of Tl form a band edge, spin–orbit coupling mixes them, which can brighten a weak or forbidden transition, though not one that parity forbids, and can shrink the spread between polarisations.", "Spin–orbit coupling, which is left out, may change the gap and this spectrum.", "The onsets share the error of HSE06's gap. In our one test on a magnet of a 4d or 5d metal HSE06's gap was about 2 eV wider than the measured one, and in 44 magnetic insulators of 3d metals it missed by 0.7 eV on average.", "The remaining notes are on the crystal's structure and ground state.", "r²SCAN+U+rVV10 can choose the wrong magnetic order, or give one to a crystal that really has none."], "caution": "Some of these results are doubtful; see the notes after them.", "structure": {"cell": {"a": 6.271, "b": 7.033, "c": 8.009, "alpha": 77.18, "beta": 75.2, "gamma": 88.78}, "sites": [["Tl", "1a", 0, 0, 0], ["Tl", "1c", 0, 0.5, 0], ["Tl", "1f", 0.5, 0, 0.5], ["Mo", "1g", 0, 0.5, 0.5], ["Br", "2i", 0.4774, 0.134, 0.1828], ["Cl", "2i", 0.0943, 0.7807, 0.6154], ["Cl", "2i", 0.2715, 0.3037, 0.6341], ["Cl", "2i", 0.2716, 0.6288, 0.2208]], "relaxed_in": "r²SCAN+U+rVV10 (U = 2.7 eV on Mo)", "starting_structure": "a calculated one from the Alexandria database"}, "values": {"refractive_index_at_long_wavelengths": 2.22, "electronic_permittivity": 4.92, "refractive_index_at_589_nm": 2.39, "refractive_index_at_589_nm_by_polarisation": {"at 32° from b": 2.27, "at 29° from a": 2.31, "at 25° from c": 2.58}, "birefringence_at_long_wavelengths": 0.249, "birefringence_at_589_nm": 0.306, "abbe_number": null, "onset_of_direct_absorption_at_1_per_μm_eV": 1.56, "onset_above_band_gap_eV": 0.2, "onset_of_direct_absorption_at_10_per_μm_eV": 3.0, "direct_absorption_at_589_nm_per_μm": 2.2, "efficiency_of_an_ideal_solar_cell_0.5_μm_thick_by_direct_absorption_percent": 22.9}, "ground_state": {"method": "r²SCAN+U+rVV10", "program": "dft", "energy_above_hull_meV_per_atom": 70, "magnetic_order": "antiferromagnetic"}, "notes_on_the_results": {"notes": ["Every transition is moved up by 0.19 eV, which makes the least direct gap 1.39 eV, as in HSE06. The band gap in HSE06 is 1.36 eV, and without phonons nothing is absorbed between the two.", "The transition across r²SCAN+U+rVV10's least direct gap is forbidden or nearly so: its Kane energy 2|p|²/m is under 0.01 eV. The first transition at that point whose mean Kane energy is 1 eV or more lies 2.93 eV higher.", "Some polarisation reaches 1 per μm at 1.52 eV, and at 1.90 eV all of them do, a spread of 0.38 eV. The first polarisation lies nearly perpendicular to the ac plane and the last at 44° from b, 47° apart. In between, the strongest absorption falls back to 1.3 per μm, at 1.72 eV.", "Up to 8 eV, the mean ε₂, smoothed by 0.1 eV, has peaks of 0.51 at 2.2 eV, 2.6 at 3.4 eV, 5.9 at 5.8 eV and 5.8 at 6.6 eV.", "Light of 589 nm lies above the direct gap, so the index there is the real part of a complex one, which we haven't tested and which can change fast with the wavelength. The mean index rises by 0.1766 from 656 to 486 nm, for an Abbe number of 7.9, which doesn't count, since the crystal absorbs at or near those wavelengths.", "Sunlight (AM1.5G) offers 34.3 mA/cm² above the band gap of 1.36 eV, of which a film 500 nm thick on a mirror, with no reflection at its front, absorbs 23.6. With only the radiative loss of a perfect absorber with that gap, a film's efficiency would be 22.9%.", "The remaining notes are on the crystal's structure and ground state.", "The crystal's relaxation began in space group C2/m with 12 atoms in the primitive cell, and didn't keep that symmetry.", "The gap in r²SCAN+U+rVV10 may be too narrow, but a U on Mo or W can also open a gap in a crystal that is really a metal."]}, "run_times": {"this_property": ["HSE06 single point with band energies (24 atoms, 18 k-points, bands at 8 k-points, spin-polarised): 76 s on 32 vCPUs (Intel Xeon).", "PBEsol+U single point (24 atoms, 6 k-points, spin-polarised): 13 s on 4 vCPUs (Intel Xeon).", "HSE06 single point (24 atoms, 18 k-points, spin-polarised): 64 s on 32 vCPUs (Intel Xeon).", "r²SCAN+U+rVV10 single point with independent-particle optics (24 atoms, 80 k-points, 237 bands, k·p interpolation between the k-points, spin-polarised): 4.4 min on 16 vCPUs (Intel Xeon).", "r²SCAN+U+rVV10 single point with independent-particle optics (24 atoms, 80 k-points, 1 k-point for the optics, 47 empty bands, spin-polarised): 78 s on 16 vCPUs (Intel Xeon).", "Together these used 2.8 vCPU-hours."]}}